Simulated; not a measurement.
{"formula": "CaLaRh4Ge4", "space_group": "P4/mmm", "property": "optical response and colour of a metal", "method": {"name": "r²SCAN", "program": "dft", "known_error": "In our tests on 21 metals, its reflectance near 633 nm missed the measured one by 4 percentage points in the median, but by 19 to 28 in copper, TiN and AuAl₂, and in an earlier test by 38 in VN."}, "notes": ["The spectrum is that of independent particles, without local fields or spin–orbit coupling. The free electrons' damping isn't calculated, but taken as 0.1 eV. The transitions between bands are smeared by 0.1 eV, and their lifetimes, which would smooth peaks and dips, are left out.", "A reflectance is a flat surface's at normal incidence, and the colour is that of its mirror reflection in daylight. They and ε are means over polarisations. The film is free-standing and has that mean ε, and the sunlight is AM1.5G. The sphere is far smaller than the wavelength, and a value for a range is a mean over photon energy.", "r²SCAN misplaces the f levels of La, so the transitions from or to them are unreliable.", "The lowest plasmon is taken as the first energy at which ε₁ rises through zero with an ε₂ under 2, or under 5 if that zero is sharp. The strongest peak of energy loss can lie far higher. Over 8 eV ε₁ often grazes zero, so the plasmon can be many eV wide, and another zero could have counted. Its energy hasn't been tested against measurement."], "structure": {"cell": {"a": 4.166, "c": 10.524}, "sites": [["Ca", "1a", 0, 0, 0], ["La", "1d", 0.5, 0.5, 0.5], ["Rh", "4i", 0, 0.5, 0.2468], ["Ge", "2g", 0, 0, 0.3683], ["Ge", "2h", 0.5, 0.5, 0.1231]], "relaxed_in": "r²SCAN", "starting_structure": "a calculated one, made by putting other elements into a structure from the Materials Project or the Crystallography Open Database and relaxing it with the learned potential PET-OMat"}, "values": {"unscreened_plasma_energy_of_free_electrons_eV": 3.9, "least_unscreened_plasma_energy_over_polarisations_eV": 3.32, "polarisation_of_plasmon_and_onset": "along c", "lowest_plasmon_eV": 14.16, "interband_onset_eV": null, "reflectance_percent": {"450 nm": 44, "550 nm": 45, "633 nm": 49, "650 nm": 49}, "permittivity_at_633_nm": {"ε1": 0.24, "ε2": 15}, "interband_ε2": {"0.5 eV": 35, "0.75 eV": 26, "1 eV": 27, "1.25 eV": 26, "1.5 eV": 19, "2 eV": 14, "3 eV": 12, "5 eV": 7.0}, "colour_CIELAB": {"L*": 73, "a*": 2, "b*": 2, "C*": 3}, "sunlight_absorbed_by_an_opaque_piece_percent": 46, "daylight_through_a_10_nm_film_percent": 33, "width_of_hyperbolic_range_eV": 0.0, "absorption_of_a_small_sphere_in_water_um2_per_um3": {"400 to 700 nm": 18, "700 to 1350 nm": 6.4}, "mean_interband_ε2_from_800_to_2500_nm": 26}, "ground_state": {"method": "r²SCAN", "program": "dft", "energy_above_hull_meV_per_atom": 7, "magnetic_order": "none"}, "notes_on_the_results": {"notes": ["The free electrons' plasma energy is 3.90 eV (3.3 across c and 4.9 along c). The plasmon is given for light polarised along c, where the crystal conducts best. That polarisation's ε₁ first rises through zero at 2.39 eV, but with an ε₂ of 8.2 that is too damped to count as a plasmon. The lowest zero that is sharp, or has little loss, is the plasmon at 14.16 eV.", "For light polarised along c, the ε₂ of the transitions between bands is already over 1 at 0.3 eV, the lowest energy that is looked at, so no onset is given. A clear window, in which it stays under 1 just above the plasmon, is looked for only where the plasmon lies under 5 eV.", "At 633 nm, by axis, ε is 1.1 + 17i across c and −1.5 + 11i along c. Depending on the polarisation, it reflects 50% across c and 47% along c, a contrast of 3 points.", "The absorption of a small sphere of it in water has no strong, clear peak between 0.5 and 5 eV, but rises to 55 μm² per μm³ by 5 eV. The sphere's plasmon needs ε₁ near −3.5 and a small ε₂.", "From 5.19 eV to 7.85 eV, ε₁ is negative for one polarisation and positive for another, and that is the widest of several such stretches. But to count as hyperbolic it has to be larger in size than ε₂ in both, and no such range is 0.05 eV wide. Within that stretch it comes nearest at 7.03 eV, where ε is 0.79 + 6.2i across c and −0.96 + 7.0i along c."]}, "run_times": {"this_property": ["r²SCAN single point with independent-particle optics (10 atoms, 324 k-points, 162-point k-mesh for the optics, 165 bands, k·p interpolation between the k-points): 1.9 min on 4 vCPUs (AMD EPYC)."]}}